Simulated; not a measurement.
{"formula": "C28H28CoN2O6", "space_group": "P-1", "property": "electric field gradients and quadrupole couplings", "method": {"name": "r²SCAN+rVV10", "program": "dft", "known_error": "In our tests on 74 crystals, none a known magnet or with a U, 83 quadrupole couplings lay typically 10% from the measured ones, but small ones can be far off, and in four salts with nearly degenerate d orbitals Fe's Mössbauer splittings were mostly 1.6 to 3 times too large."}, "notes": ["The gradients are for atoms at rest. Vzz is the tensor's principal value of largest size. A coupling is the size of eQVzz/h, for the isotope's tabulated quadrupole moment Q (Stone, IAEA, INDC(NDS)-0833, 2021). A site's number counts its element's sites in the structure's order.", "The gradients are those of the magnetic state, whose order, uneven filling of the orbitals or slight distortion can give a site a gradient or an asymmetry that the structure's symmetry forbids. Where it makes a site's atoms differ, the largest is given. An NQR line leaves out the hyperfine field of that order, which would split it.", "Our tests had no ²H, and no ¹⁴N in a molecule. Where water or a CH₃, NH₃ or NH₄ group turns, a measured coupling is an average, and can be far smaller.", "The remaining notes are on the crystal's structure and ground state.", "Without a U, the gap in r²SCAN+rVV10 of a compound with moments on an open d shell can be several times too narrow.", "r²SCAN+rVV10 can choose the wrong magnetic order, or give one to a crystal that really has none."], "caution": "Some of these results are doubtful; see the notes after them.", "values": {"sites": {"N": {"Vzz_1e21_V_per_m2": -7.54, "asymmetry": 0.1, "isotope": "14N", "quadrupole_coupling_size_MHz": 3.73, "highest_NQR_line_MHz": 2.89}, "H1": {"Vzz_1e21_V_per_m2": 2.7, "asymmetry": 0.07, "isotope": "2H", "quadrupole_coupling_size_MHz": 0.186, "highest_NQR_line_MHz": 0.143}, "H2": {"Vzz_1e21_V_per_m2": 2.64, "asymmetry": 0.07, "isotope": "2H", "quadrupole_coupling_size_MHz": 0.182, "highest_NQR_line_MHz": 0.14}, "H3": {"Vzz_1e21_V_per_m2": 2.79, "asymmetry": 0.05, "isotope": "2H", "quadrupole_coupling_size_MHz": 0.193, "highest_NQR_line_MHz": 0.147}, "H4": {"Vzz_1e21_V_per_m2": 2.93, "asymmetry": 0.08, "isotope": "2H", "quadrupole_coupling_size_MHz": 0.202, "highest_NQR_line_MHz": 0.156}, "H5": {"Vzz_1e21_V_per_m2": 2.85, "asymmetry": 0.07, "isotope": "2H", "quadrupole_coupling_size_MHz": 0.197, "highest_NQR_line_MHz": 0.151}, "H6": {"Vzz_1e21_V_per_m2": 2.95, "asymmetry": 0.08, "isotope": "2H", "quadrupole_coupling_size_MHz": 0.204, "highest_NQR_line_MHz": 0.157}, "H7": {"Vzz_1e21_V_per_m2": 2.65, "asymmetry": 0.08, "isotope": "2H", "quadrupole_coupling_size_MHz": 0.183, "highest_NQR_line_MHz": 0.141}, "H8": {"Vzz_1e21_V_per_m2": 2.52, "asymmetry": 0.09, "isotope": "2H", "quadrupole_coupling_size_MHz": 0.174, "highest_NQR_line_MHz": 0.134}, "H9": {"Vzz_1e21_V_per_m2": 2.82, "asymmetry": 0.06, "isotope": "2H", "quadrupole_coupling_size_MHz": 0.195, "highest_NQR_line_MHz": 0.149}, "H10": {"Vzz_1e21_V_per_m2": 2.85, "asymmetry": 0.07, "isotope": "2H", "quadrupole_coupling_size_MHz": 0.197, "highest_NQR_line_MHz": 0.151}, "H11": {"Vzz_1e21_V_per_m2": 2.9, "asymmetry": 0.06, "isotope": "2H", "quadrupole_coupling_size_MHz": 0.201, "highest_NQR_line_MHz": 0.154}, "H12": {"Vzz_1e21_V_per_m2": 2.72, "asymmetry": 0.09, "isotope": "2H", "quadrupole_coupling_size_MHz": 0.188, "highest_NQR_line_MHz": 0.145}, "H13": {"Vzz_1e21_V_per_m2": 2.73, "asymmetry": 0.08, "isotope": "2H", "quadrupole_coupling_size_MHz": 0.189, "highest_NQR_line_MHz": 0.145}, "H14": {"Vzz_1e21_V_per_m2": 2.75, "asymmetry": 0.09, "isotope": "2H", "quadrupole_coupling_size_MHz": 0.19, "highest_NQR_line_MHz": 0.147}, "Co": {"Vzz_1e21_V_per_m2": -11.6, "asymmetry": 0.75, "Vzz_axis": "at 65° to its shortest bond (to O)", "isotope": "59Co", "quadrupole_coupling_size_MHz": 118, "highest_NQR_line_MHz": 23.7}, "C1": {"Vzz_1e21_V_per_m2": 0.53, "asymmetry": 0.44}, "C2": {"Vzz_1e21_V_per_m2": 2.89, "asymmetry": 0.19}, "C3": {"Vzz_1e21_V_per_m2": 3.15, "asymmetry": 0.1}, "C4": {"Vzz_1e21_V_per_m2": 2.72, "asymmetry": 0.15}, "C5": {"Vzz_1e21_V_per_m2": 3.01, "asymmetry": 0.17}, "C6": {"Vzz_1e21_V_per_m2": 2.38, "asymmetry": 0.26}, "C7": {"Vzz_1e21_V_per_m2": 4.18, "asymmetry": 0.54}, "C8": {"Vzz_1e21_V_per_m2": 3.68, "asymmetry": 0.71}, "C9": {"Vzz_1e21_V_per_m2": 3.36, "asymmetry": 0.73}, "C10": {"Vzz_1e21_V_per_m2": 2.37, "asymmetry": 0.14}, "C11": {"Vzz_1e21_V_per_m2": 2.87, "asymmetry": 0.35}, "C12": {"Vzz_1e21_V_per_m2": 2.4, "asymmetry": 0.46}, "C13": {"Vzz_1e21_V_per_m2": 3.45, "asymmetry": 0.32}, "C14": {"Vzz_1e21_V_per_m2": 3.3, "asymmetry": 0.4}, "O1": {"Vzz_1e21_V_per_m2": -12.1, "asymmetry": 0.62, "isotope": "17O", "quadrupole_coupling_size_MHz": 7.51, "highest_NQR_line_MHz": 2.12}, "O2": {"Vzz_1e21_V_per_m2": -14.3, "asymmetry": 0.29, "isotope": "17O", "quadrupole_coupling_size_MHz": 8.88, "highest_NQR_line_MHz": 2.62}, "O3": {"Vzz_1e21_V_per_m2": -12.6, "asymmetry": 0.84, "isotope": "17O", "quadrupole_coupling_size_MHz": 7.82, "highest_NQR_line_MHz": 2.12}}}, "structure": {"cell": {"a": 6.058, "b": 9.358, "c": 10.827, "alpha": 97.94, "beta": 97.16, "gamma": 106.72}, "sites": [["N", "2i", 0.2484, 0.6293, 0.8806], ["H", "2i", 0.0355, 0.4391, 0.7506], ["H", "2i", 0.0919, 0.4068, 0.9072], ["H", "2i", 0.1035, 0.4888, 0.1301], ["H", "2i", 0.0918, 0.3269, 0.2831], ["H", "2i", 0.2997, 0.8078, 0.6705], ["H", "2i", 0.3355, 0.9044, 0.4755], ["H", "2i", 0.3412, 1.0041, 0.3345], ["H", "2i", 0.3811, 0.859, 0.9404], ["H", "2i", 0.3715, 0.6542, 0.3578], ["H", "2i", 0.4455, 0.369, 0.4429], ["H", "2i", 0.3867, 0.7563, 0.1589], ["H", "2i", 0.3981, 0.268, 0.1223], ["H", "2i", 0.4564, 0.5729, 0.754], ["H", "2i", 0.4692, 0.4558, 0.0904], ["Co", "1a", 0, 0, 0], ["C", "2i", 0.027, 0.1137, 0.7181], ["C", "2i", 0.036, 0.1723, 0.6008], ["C", "2i", 0.0563, 0.4883, 0.8507], ["C", "2i", 0.0763, 0.2885, 0.3722], ["C", "2i", 0.1428, 0.7892, 0.6018], ["C", "2i", 0.1622, 0.8455, 0.4909], ["C", "2i", 0.1902, 0.9767, 0.2582], ["C", "2i", 0.2216, 0.7622, 0.9259], ["C", "2i", 0.2397, 0.1392, 0.8051], ["C", "2i", 0.2568, 0.2547, 0.5742], ["C", "2i", 0.2728, 0.31, 0.4602], ["C", "2i", 0.4557, 0.2255, 0.7735], ["C", "2i", 0.463, 0.2804, 0.664], ["C", "2i", 0.4731, 0.6201, 0.8542], ["O", "2i", 0.0327, 0.7766, 0.9501], ["O", "2i", 0.2311, 0.031, 0.1609], ["O", "2i", 0.2523, 0.0882, 0.9085]], "relaxed_in": "r²SCAN+rVV10", "starting_structure": "a measured one from the Crystallography Open Database"}, "ground_state": {"method": "r²SCAN+rVV10", "program": "dft", "energy_above_hull_meV_per_atom": 172, "magnetic_order": "ferromagnetic", "kind_of_order_is_decided_in_this_method": false}, "notes_on_the_results": {"notes": ["By Löwdin's projections, Co's d orbitals hold 7.23 electrons, and dxy + dx²−y² − (dxz + dyz)/2 − dz² is −0.44, with z along the axis of Vzz. These counts move charge from anions to cations, so they compare only between sites with like neighbours, and to about 0.03 electron. A positive imbalance makes Vzz more positive, but uneven p orbitals, which aren't counted, often outweigh it.", "Where the asymmetry is near 1, Vzz's sign and axis say little.", "The remaining notes are on the crystal's structure and ground state.", "Its volume ends 9% smaller than in the measured structure from which it began. The calculation leaves out thermal and zero-point expansion.", "The magnetic order is undecided, since the lowest states are too close to rank with confidence.", "With one of its ions in another spin state, the crystal lies about as low, and the real one may be in that state."]}, "run_times": {"this_property": ["r²SCAN+rVV10 single point with electric field gradients (65 atoms, 72 k-points, spin-polarised): 3.1 min on 16 vCPUs (Intel Xeon).", "r²SCAN+rVV10 single point (65 atoms, 72 k-points, spin-polarised): 3.4 min on 16 vCPUs (AMD EPYC).", "Together these used 1.7 vCPU-hours."]}}